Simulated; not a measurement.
{"formula": "Ca4InGe4", "space_group": "C2/c", "property": "relaxed structure and formation energy", "method": {"name": "r²SCAN", "program": "dft", "known_error": "On alloys and other crystals with few anions or none in our tests, it missed measured formation enthalpies by 0.05 eV per atom and volumes by 1.5% on average. Its competing phases and elements may have used one too. Put on one zero, their energies agreed within 0.13 meV per atom in nine of ten, but about one magnetic run in fifty ended in another state."}, "notes": ["A learned potential took the relaxation's first steps, and DFT finished it. No distortion of lower symmetry was looked for, except any that an order of spins or orbitals brings, so the crystal may be unstable against one.", "The hull is built from a list of measured and predicted phases of these elements, in the same method. Most of those were relaxed by a learned potential and then loosely by DFT, which in a few left the potential's cell as it was.", "The states at the Fermi level are averaged over about 0.1 eV.", "A label such as Ca1 counts that element's sites, in the structure's order.", "The formation energy is relative to fcc Ca, tetragonal In and diamond Ge.", "Our list of phases has no other structure of this formula, so none was compared."], "structure": {"cell": {"a": 18.486, "b": 5.81, "c": 8.32, "beta": 99.4}, "sites": [["Ca", "8f", 0.0777, 0.1417, 0.124], ["Ca", "8f", 0.1941, 0.3691, 0.7993], ["In", "4e", 0, 0.6543, 0.25], ["Ge", "8f", 0.0843, 0.3609, 0.4776], ["Ge", "8f", 0.1947, 0.1259, 0.4415]], "relaxed_in": "r²SCAN", "before_relaxation": {"source": "a calculated one from the Materials Cloud three-dimensional crystals database, as copied in the data set Massive Atomic Diversity", "space_group": "C2/c", "cell": {"a": 18.261, "b": 5.778, "c": 8.226, "beta": 99.1}, "sites": [["Ca", "8f", 0.0781, 0.1419, 0.1242], ["Ca", "8f", 0.194, 0.3697, 0.8001], ["In", "4e", 0, 0.6604, 0.25], ["Ge", "8f", 0.0833, 0.362, 0.478], ["Ge", "8f", 0.1947, 0.1239, 0.4416]]}}, "values": {"formation_energy_eV_per_atom": -0.692, "energy_above_hull_meV_per_atom": 5, "cohesive_energy_eV_per_atom": 3.61, "band_gap_eV": 0.0, "states_at_fermi_level_per_eV_per_atom": 0.24, "unenhanced_sommerfeld_coefficient_mJ_per_K2_per_mol_of_atoms": 0.56, "density_g_per_cm3": 4.26, "volume_Å3_per_atom": 24.49, "magnetic_order": "none", "dimensions_of_bonding": 3, "is_polar": false, "nearest_neighbours_Å": {"Ge–Ge": 2.51, "In–Ge": 2.82, "Ca–Ge": 3.08}, "neighbours": {"Ca1": "6 Ge at 3.13 to 3.24 Å, 3 In (2 at 3.42 and 1 at 3.54 Å) and 5 Ca at 3.64 to 3.95 Å", "Ca2": "7 Ge at 3.08 to 3.30 Å, 1 In at 3.55 Å and 6 Ca at 3.72 to 3.95 Å", "In": "4 Ge (2 at 2.82 and 2 at 2.95 Å) and 8 Ca (4 at 3.42, 2 at 3.54 and 2 at 3.55 Å)", "Ge1": "1 Ge at 2.51 Å, 2 In at 2.82 and 2.95 Å and 6 Ca at 3.08 to 3.24 Å", "Ge2": "2 Ge at 2.51 and 2.56 Å (105° apart) and 7 Ca at 3.09 to 3.30 Å"}, "lowest_mixture_of_other_formulas": [{"formula": "CaGe", "space_group": "Cmcm", "share_of_atoms": 0.667, "formation_energy_eV_per_atom": -0.757, "structure_is_from": "the Materials Project"}, {"formula": "CaGe2", "space_group": "R-3m", "share_of_atoms": 0.167, "formation_energy_eV_per_atom": -0.56, "structure_is_from": "the Materials Project"}, {"formula": "CaIn2", "space_group": "P6_3/mmc", "share_of_atoms": 0.167, "formation_energy_eV_per_atom": -0.594, "structure_is_from": "the Materials Project"}], "energy_above_that_mixture_meV_per_atom": 5}, "notes_on_the_results": {"notes": ["No moments survive from a start with parallel spins.", "It has no gap, as the valence and conduction bands overlap, by at least 0.58 eV."]}, "run_times": {"relaxation_and_ground_state": ["r²SCAN single point (18 atoms, 24 k-points, spin-polarised): 32 s on 4 vCPUs (AMD EPYC).", "r²SCAN single point, 3 runs (18 atoms): from 10 s (80 k-points, light settings) to 22 s (225 k-points) on 16 vCPUs (AMD EPYC), summing to 45 s.", "r²SCAN relaxation (18 atoms, 100 k-points, 5 steps): 25 s on 16 vCPUs (AMD EPYC).", "r²SCAN single point with band energies, 3 runs (18 atoms, 120 k-points): from 19 s (bands at 35 k-points) to 33 s (bands at 168 k-points) on 16 vCPUs (AMD EPYC), summing to 72 s.", "Together these used 40 vCPU-minutes."]}}